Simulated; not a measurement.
{"formula": "BaGaWO5", "space_group": "C2/c", "property": "effective masses", "method": {"name": "r²SCAN+U without spin–orbit coupling or phonons, as the bare bands' conductivity masses, averaged over each edge's carriers at 300 K", "program": "The DFT code and BoltzTraP2 26.3.1"}, "notes": ["A carrier's mass is the harmonic mean over directions.", "The distance to the next band is the least at one k-point, among the states within 0.1 eV of the edge.", "Spin–orbit coupling on its heavy atoms can change the masses markedly.", "The moments are held in their order, which a real crystal may have lost at 300 K. Another order, even of nearly the same energy, can halve or double a heavy mass.", "These masses can depend strongly on the U, and with the same U two codes differed by a quarter in one of our tests. Real carriers in such a crystal may hop as small polarons, which are left out.", "The remaining notes are on the crystal's structure and ground state.", "The gap in r²SCAN+U may be too narrow, but a U on Mo or W can also open a gap in a crystal that is really a metal.", "The magnetic orders were compared without spin–orbit coupling, which is strong on W, and can change which is lowest.", "r²SCAN+U can choose the wrong magnetic order, or give one to a crystal that really has none.", "A U can give moments to a compound with one d electron that really has none, as it does the metal SrVO₃, and VO₂, whose ions really pair."], "caution": "Some of these results are doubtful; see the notes after them.", "values": {"electron_mass_mₑ": 2.8, "electron_masses_by_direction_mₑ": {"at 3° from c": 1.7, "along b": 3.0, "at 3° from the normal to the bc plane": 6.3}, "electron_density_of_states_mass_mₑ": 3.6, "effective_density_of_conduction_states_at_300_K_per_cm3": 1.7e+20, "distance_to_the_next_conduction_band_of_its_spin_eV": 0.03, "hole_mass_mₑ": 3.1, "hole_masses_by_direction_mₑ": {"along c": 1.1, "along b": 22, "normal to the bc plane": 24}, "hole_density_of_states_mass_mₑ": 7.3, "effective_density_of_valence_states_at_300_K_per_cm3": 5e+20, "distance_to_the_next_valence_band_of_its_spin_eV": 0.0}, "structure": {"cell": {"a": 7.037, "b": 9.451, "c": 7.573, "beta": 114.07}, "sites": [["Ba", "4e", 0, 0.3294, 0.25], ["Ga", "4e", 0, 0.6929, 0.25], ["W", "4a", 0, 0, 0], ["O", "4e", 0, 0.0465, 0.25], ["O", "8f", 0.0877, 0.1988, 0.595], ["O", "8f", 0.2101, 0.4318, 0.8996]], "relaxed_in": "r²SCAN+U (U = 3 eV on W)", "starting_structure": "a calculated one from the Alexandria database"}, "ground_state": {"method": "r²SCAN+U", "program": "dft", "energy_above_hull_meV_per_atom": 92, "magnetic_order": "antiferromagnetic"}, "notes_on_the_results": {"notes": ["The magnetic cell is twice as large as the crystal's primitive cell. That folds the bands, so the next band can be the same one, brought from another wavevector.", "The remaining notes are on the crystal's structure and ground state.", "The lowest calculated mixture of competing phases rests on the fitted energy of W, with which that metal's compounds are usually off by 0.1 eV for each of its atoms, and seldom by over 0.3. Alloys and other metal-rich compounds of W are left out in r²SCAN+U, and one of them might lower the mixture."], "on_the_method": {"known_error": "We have no test on magnets or on bands as narrow as its holes', whose masses depend strongly on the functional and the U, and whose real carriers often hop as small polarons."}}, "run_times": {"this_property": ["r²SCAN+U single point with band energies, 6 runs (32 atoms, 90 k-points, spin-polarised): from 33 s (bands at 1 k-point) to 2.5 min (bands at 282 k-points) on 16 vCPUs (AMD EPYC), summing to 9.1 min.", "BoltzTraP2, band interpolation and Boltzmann transport (32 atoms, 10 bands, 553 irreducible k-points): 6 s on 4 vCPUs (AMD EPYC).", "Together these used 2.4 vCPU-hours."]}}